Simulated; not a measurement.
{"material": "Im-3m Na(110) on Pm-3n Mo₃Si(110)", "family": "joints between two conductors", "design": {"substrate": "Mo3Si", "film": "Na", "fit": 1}, "method": "One abrupt interface between two stoichiometric slabs in vacuum, at 0 K, with the film strained to the substrate. Indices are on the axes of each space group's standard setting. Each crystal was relaxed beforehand in r²SCAN+rVV10 in VASP. The learned potential PET-MAD ranked its faces and endings, and with D3 chose the arrangement, and but for magnetic metals and some other magnets set the film's thinning and inner displacements and each slab's far face, which DFT holds as they are. r²SCAN+rVV10 in our DFT code (PAW, 480 eV, dipole correction) relaxed up to 6 Å on each side of the interface, and the same atoms of each slab alone, for up to three pairs of endings. The values are those of the pair with the highest work of separation less the cost of its two cuts, which is the potential's less what the bare slabs gain in DFT.", "check_against_measurements": {"summary": "The works were compared with published values for 30 pairs. The 6 pairs of solid elements, whose values rest on estimated surface energies, were 0.27 J/m² off (root mean square), but the 24 of a metal on a carbide, nitride or boride, mostly measured as liquid drops and then raised by 28% (the median by which the solid metals' calculated surface energies exceed their liquids' measured surface tensions), were 1.3 J/m² too high on average, and their differences hardly beat predicting none (1.15 against 1.26 J/m²). The work functions of 41 faces, nearly all of elements, were 0.31 eV off, and 0.11 eV too low on average. Works between other compounds, and the distance, are unchecked. About a fifth of the library was added after this comparison: most of its magnets, ordered alloys and semimetals, every crystal of over 24 atoms, and those with Pr, Nd or a noble gas.", "properties": {"work of separation": {"bar": "missed, with an error in a change of 1.18 J/m², against a bar of 0.45 and 1.44 for predicting no change", "least_change_taken_as_resolved": "1.45 J/m²"}, "contact potential": {"bar": "missed, with an error in a change of 0.41 eV, against a bar of 0.30 and 0.82 for predicting no change", "least_change_taken_as_resolved": "0.45 eV"}}}, "warnings": ["Nothing tests how far the two crystals would react in time, or whether this interface could be grown. Other faces, endings or oxygen contents can give very different values."], "caution": "Some of these results are doubtful; see the notes after them.", "substrate": {"formula": "Mo3Si", "space_group": "Pm-3n", "lattice_lengths_A": [4.884, 4.884, 4.884], "face": "(110)", "cells_in_the_ending": 1, "outer_planes_before_relaxing": "Mo₂, Mo₂ at 0.9 Å, Mo₂ at 1.7 Å, Si₂ at 2.6 Å", "on_the_relaxed_bare_face": "each element's outermost atom lies at a depth of 0.0 Å for Mo and 2.5 Å for Si", "bare_work_function_eV": 3.91}, "film": {"formula": "Na", "space_group": "Im-3m", "lattice_lengths_A": [4.183, 4.183, 4.183], "face": "(110)", "cells_in_the_ending": 1, "outer_planes_before_relaxing": "Na, Na at 3.0 Å", "note": "The lattice lengths are the unstrained crystal's, and the bare levels the strained film's.", "bare_work_function_eV": 2.88}, "fit": "8 cells of Na(110) on 3 of Mo₃Si(110), with [001] along [1-11], in 101.2 Å² and 128 atoms; the film is strained by +1.1% and +1.1% in the plane and −0.8% along its normal", "values": {"work_of_separation_J_per_m2": 1.43, "shortest_distance_across_A": 3.07, "contact_potential_eV": -1.03}, "standard_errors": {}, "definitions": {"work_of_separation_J_per_m2": "The energy to part the interface into two relaxed slabs, with the film still strained.", "shortest_distance_across_A": "The shortest distance between an atom of the substrate and one of the film.", "contact_potential_eV": "The film's work function less the substrate's, on the bare faces that join."}, "search": ["the learned potential PET-MAD, with D3's dispersion, relaxed 30 placings of 3 pairs of endings, and has a work of separation of 1.47 J/m² for this one", "Mo₃Si ends, before relaxing and in one cell of its face, in Mo₂, Mo₂ at 0.9 Å, Mo₂ at 1.7 Å, Si₂ at 2.6 Å"], "other_endings": ["in the same DFT with Mo₃Si ending in Si₂, Mo₂ at 0.9 Å, Mo₂ at 1.7 Å, Mo₂ at 2.6 Å, which ranks 0.12 J/m² behind: contact potential −1.78 eV and work of separation 1.34 J/m², with a bare work function of 4.66 eV for Mo₃Si and Na–Si nearest across (its joined cell's furthest atom, of Na, moved 0.65 Å)", "in the same DFT with Mo₃Si ending in Si, Mo₂ at 0.9 Å, Mo₂ at 1.7 Å, Mo₂ at 2.6 Å (the cut goes through a plane of Si₂, and leaves it partly filled, with Si), which ranks 0.15 J/m² behind: contact potential −1.74 eV and work of separation 1.28 J/m², with a bare work function of 4.63 eV for Mo₃Si and Na–Si nearest across (its joined cell's furthest atom, of Na, moved 1.02 Å; less sure, for a slab that may have changed form)"], "bonding": "shortest distance across 3.07 Å (Na–Mo, the film's atom first); contacts within 1.17 times their covalent radii and 0.7 Å of both atoms' shortest: Na–Mo 35.6 per nm² at 3.07–3.72 Å", "structure": {"cell_A": [[4.884, 6.908, 0.0], [-9.769, 6.908, 0.0], [0.0, 0.0, 38.4]], "symbols": "Si Si Mo Mo Mo Mo Mo Mo Si Si Mo Mo Mo Mo Mo Mo Si Si Mo Mo Mo Mo Mo Mo Si Si Mo Mo Mo Mo Mo Mo Si Si Mo Mo Mo Mo Mo Mo Si Si Mo Mo Mo Mo Mo Mo Si Si Mo Mo Mo Mo Mo Mo Si Si Mo Mo Mo Mo Mo Mo Si Si Mo Mo Mo Mo Mo Mo Si Si Mo Mo Mo Mo Mo Mo Si Si Mo Mo Mo Mo Mo Mo Si Si Mo Mo Mo Mo Mo Mo Na Na Na Na Na Na Na Na Na Na Na Na Na Na Na Na Na Na Na Na Na Na Na Na Na Na Na Na Na Na Na Na", "substrate_atoms": 96, "positions_from_the_learned_potential_A": [[-4.88, 6.84, 7.43], [-2.44, 10.44, 7.44], [-7.32, 6.15, 8.02], [-4.88, 11.12, 8.01], [-3.66, 8.64, 8.96], [-1.22, 8.64, 8.96], [-2.44, 11.31, 9.82], [-4.88, 12.87, 9.81], [-4.88, 10.35, 10.64], [-2.44, 6.92, 10.64], [-2.44, 9.5, 11.5], [-4.88, 7.77, 11.5], [-3.66, 12.09, 12.37], [-6.11, 5.18, 12.37], [-2.44, 7.77, 13.23], [-4.88, 9.5, 13.23], [-4.88, 6.91, 14.1], [-2.44, 10.36, 14.1], [-7.33, 6.03, 14.95], [-4.88, 11.24, 14.95], [-3.66, 8.64, 15.84], [-1.22, 8.63, 15.82], [-2.44, 11.2, 16.67], [-4.89, 12.98, 16.67], [-4.89, 10.37, 17.5], [-2.44, 6.91, 17.49], [-2.44, 9.44, 18.49], [-4.9, 7.84, 18.5], [-3.66, 12.09, 19.12], [-6.09, 5.18, 19.1], [-2.32, 7.59, 19.99], [-4.62, 9.71, 20.0], [-4.88, 13.74, 7.43], [2.45, 3.53, 7.44], [2.45, 6.15, 8.02], [0.0, 4.21, 8.01], [-8.54, 8.64, 8.96], [-6.1, 8.64, 8.96], [2.44, 4.4, 9.82], [0.0, 5.96, 9.81], [0.0, 3.45, 10.64], [-7.32, 6.92, 10.64], [-7.32, 9.5, 11.5], [0.0, 0.87, 11.5], [1.22, 5.18, 12.37], [3.66, 5.18, 12.37], [-7.33, 7.77, 13.23], [-0.0, 2.59, 13.23], [0.0, 0.0, 14.1], [2.44, 3.45, 14.1], [2.44, 6.02, 14.95], [-0.0, 4.33, 14.95], [1.22, 1.73, 15.84], [-6.11, 8.63, 15.83], [2.44, 4.28, 16.67], [0.0, 6.06, 16.66], [0.0, 3.44, 17.51], [-7.33, 6.91, 17.5], [-7.3, 9.43, 18.5], [0.0, 0.93, 18.5], [1.23, 5.14, 19.08], [3.64, 5.19, 19.1], [-7.57, 7.59, 20.01], [-0.1, 2.72, 20.06], [0.01, 6.84, 7.43], [-2.44, 3.53, 7.44], [-2.44, 6.15, 8.02], [-4.88, 4.21, 8.01], [1.22, 8.64, 8.96], [-1.22, 1.73, 8.96], [-2.44, 4.4, 9.82], [-4.88, 5.96, 9.81], [0.0, 10.35, 10.64], [2.44, 6.92, 10.64], [-2.44, 2.59, 11.5], [0.0, 7.77, 11.5], [-3.66, 5.18, 12.37], [-1.22, 5.18, 12.37], [2.44, 7.77, 13.23], [0.0, 9.5, 13.23], [-0.0, 6.91, 14.1], [-2.44, 3.45, 14.1], [-2.44, 6.03, 14.95], [-4.89, 4.34, 14.95], [1.22, 8.63, 15.82], [-1.22, 1.73, 15.82], [-2.45, 4.29, 16.66], [-4.89, 6.08, 16.67], [-0.0, 10.36, 17.49], [2.44, 6.91, 17.48], [-2.45, 2.54, 18.48], [0.02, 7.82, 18.49], [-3.67, 5.2, 19.1], [-1.22, 5.17, 19.1], [2.45, 7.63, 19.99], [0.0, 9.64, 20.01], [-7.59, 6.48, 30.97], [-3.93, 11.65, 28.03], [-7.6, 6.66, 24.75], [-2.27, 11.14, 21.9], [-2.71, 3.02, 30.97], [0.96, 8.2, 28.03], [-2.6, 3.07, 25.55], [1.43, 8.64, 22.82], [0.96, 3.02, 30.97], [-0.26, 1.29, 28.03], [0.21, 2.49, 23.57], [-5.07, 13.34, 21.85], [-5.15, 9.93, 30.97], [-6.37, 8.2, 28.03], [-4.97, 9.87, 24.43], [-5.03, 6.88, 21.71], [-3.93, 6.48, 30.97], [-5.15, 4.75, 28.03], [-4.0, 6.35, 25.23], [-2.58, 4.47, 21.94], [-0.26, 6.48, 30.97], [-1.48, 4.75, 28.03], [-0.28, 6.23, 25.3], [0.27, 5.99, 21.84], [3.4, 6.48, 30.97], [2.18, 4.75, 28.03], [3.21, 6.25, 25.04], [-7.13, 10.48, 21.67], [-1.48, 9.93, 30.97], [-2.71, 8.2, 28.03], [-1.3, 10.16, 25.36], [-2.12, 8.15, 22.97]], "relaxed_positions_A": [[-4.88, 6.84, 7.43], [-2.44, 10.44, 7.44], [-7.32, 6.15, 8.02], [-4.88, 11.12, 8.01], [-3.66, 8.64, 8.96], [-1.22, 8.64, 8.96], [-2.44, 11.31, 9.82], [-4.88, 12.87, 9.81], [-4.88, 10.35, 10.64], [-2.44, 6.92, 10.64], [-2.44, 9.5, 11.5], [-4.88, 7.77, 11.5], [-3.66, 12.09, 12.37], [-6.11, 5.18, 12.37], [-2.44, 7.77, 13.23], [-4.88, 9.5, 13.23], [-4.88, 6.91, 14.1], [-2.44, 10.36, 14.1], [-7.33, 6.03, 14.95], [-4.88, 11.25, 14.95], [-3.66, 8.63, 15.83], [-1.22, 8.63, 15.82], [-2.44, 11.19, 16.67], [-4.89, 12.99, 16.68], [-4.88, 10.34, 17.5], [-2.46, 6.92, 17.48], [-2.43, 9.46, 18.5], [-4.91, 7.81, 18.54], [-3.67, 12.1, 19.1], [-6.1, 5.18, 19.09], [-2.46, 7.62, 20.0], [-4.63, 9.66, 20.03], [-4.88, 13.74, 7.43], [2.45, 3.53, 7.44], [2.45, 6.15, 8.02], [0.0, 4.21, 8.01], [-8.54, 8.64, 8.96], [-6.1, 8.64, 8.96], [2.44, 4.4, 9.82], [0.0, 5.96, 9.81], [0.0, 3.45, 10.64], [-7.32, 6.92, 10.64], [-7.32, 9.5, 11.5], [0.0, 0.87, 11.5], [1.22, 5.18, 12.37], [3.66, 5.18, 12.37], [-7.33, 7.77, 13.23], [0.0, 2.59, 13.23], [0.0, 0.0, 14.1], [2.44, 3.45, 14.1], [2.44, 6.02, 14.95], [-0.0, 4.34, 14.95], [1.22, 1.73, 15.83], [-6.11, 8.64, 15.82], [2.45, 4.27, 16.68], [-0.0, 6.08, 16.66], [0.01, 3.43, 17.5], [-7.34, 6.94, 17.5], [-7.3, 9.47, 18.54], [-0.03, 0.91, 18.52], [1.23, 5.16, 19.09], [3.66, 5.19, 19.08], [-7.53, 7.63, 20.03], [0.02, 2.74, 20.04], [0.01, 6.84, 7.43], [-2.44, 3.53, 7.44], [-2.44, 6.15, 8.02], [-4.88, 4.21, 8.01], [1.22, 8.64, 8.96], [-1.22, 1.73, 8.96], [-2.44, 4.4, 9.82], [-4.88, 5.96, 9.81], [0.0, 10.35, 10.64], [2.44, 6.92, 10.64], [-2.44, 2.59, 11.5], [0.0, 7.77, 11.5], [-3.66, 5.18, 12.37], [-1.22, 5.18, 12.37], [2.44, 7.77, 13.23], [0.0, 9.5, 13.23], [0.0, 6.91, 14.1], [-2.44, 3.45, 14.1], [-2.45, 6.02, 14.95], [-4.89, 4.34, 14.96], [1.22, 8.64, 15.83], [-1.22, 1.73, 15.82], [-2.44, 4.28, 16.67], [-4.9, 6.09, 16.68], [0.01, 10.34, 17.51], [2.43, 6.93, 17.5], [-2.45, 2.58, 18.52], [-0.01, 7.78, 18.51], [-3.68, 5.2, 19.1], [-1.23, 5.18, 19.06], [2.33, 7.67, 20.02], [0.05, 9.55, 20.05], [-7.5, 6.45, 31.29], [-3.84, 11.63, 28.36], [-7.59, 6.62, 25.1], [-2.36, 11.09, 21.9], [-2.62, 3.0, 31.29], [1.04, 8.18, 28.36], [-2.41, 3.05, 25.74], [1.39, 8.5, 23.06], [1.04, 3.0, 31.29], [-0.18, 1.27, 28.36], [0.31, 2.48, 23.61], [-5.04, 13.46, 21.86], [-5.06, 9.91, 31.29], [-6.28, 8.18, 28.36], [-5.1, 9.83, 24.86], [-5.08, 6.87, 21.86], [-3.84, 6.45, 31.29], [-5.06, 4.72, 28.36], [-3.92, 6.3, 25.43], [-2.54, 4.22, 21.85], [-0.18, 6.45, 31.29], [-1.4, 4.72, 28.36], [-0.19, 6.12, 25.43], [0.08, 6.09, 21.77], [3.49, 6.45, 31.29], [2.26, 4.72, 28.36], [3.38, 6.29, 25.31], [-7.08, 10.56, 21.77], [-1.4, 9.91, 31.29], [-2.62, 8.18, 28.36], [-1.26, 10.13, 25.53], [-2.23, 8.18, 23.06]], "largest_force_eV_per_A": 0.073}, "notes_on_the_results": {"warnings": ["The joined cell has rearranged, moving an atom of Na in Na by 2.6 Å, and another search could end elsewhere.", "In the joined cell, through much of the slab of Na, some distances between neighbours have changed by about 0.4 Å beyond any strain, so it may no longer have the structure that is named."]}, "run_times": ["structure search with the learned potential PET-MAD and D3 (128 atoms): 187 s on 16 vCPUs (AMD EPYC).", "r²SCAN+rVV10 relaxation of a slab in our DFT code, 7 runs (32 to 128 atoms): 17 to 301 s each on 16 vCPUs (AMD EPYC, Intel Xeon).", "r²SCAN+rVV10 single point of a slab in our DFT code, 7 runs (32 to 128 atoms): 26 to 301 s each on 16 vCPUs (AMD EPYC)."]}